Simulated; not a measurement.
{"formula": "ScAg5Zn2", "space_group": "Amm2", "property": "optical response and colour of a metal", "method": {"name": "r²SCAN", "program": "dft", "known_error": "In our tests on 21 metals, its reflectance near 633 nm missed the measured one by 4 percentage points in the median, but by 19 to 28 in copper, TiN and AuAl₂, and in an earlier test by 38 in VN."}, "notes": ["The spectrum is that of independent particles, without local fields or spin–orbit coupling. The free electrons' damping isn't calculated, but taken as 0.1 eV. The transitions between bands are smeared by 0.1 eV, and their lifetimes, which would smooth peaks and dips, are left out.", "A reflectance is a flat surface's at normal incidence, and the colour is that of its mirror reflection in daylight. They and ε are means over polarisations. The film is free-standing and has that mean ε, and the sunlight is AM1.5G. The sphere is far smaller than the wavelength, and a value for a range is a mean over photon energy. The dip is the lowest clear local minimum from 390 to 750 nm, and its place is only rough.", "r²SCAN puts the filled d bands of Ag too high, so any transitions from them begin too low, in a true metal by some tenths of an eV.", "The lowest plasmon is taken as the first energy at which ε₁ rises through zero with an ε₂ under 2, or under 5 if that zero is sharp. The strongest peak of energy loss can lie far higher. Over 8 eV ε₁ often grazes zero, so the plasmon can be many eV wide, and another zero could have counted. Its energy hasn't been tested against measurement."], "structure": {"cell": {"a": 4.7, "b": 5.85, "c": 9.962}, "sites": [["Sc", "2a", 0, 0, 0], ["Ag", "2b", 0.5, 0, 0.3263], ["Ag", "4d", 0, 0.2422, 0.7489], ["Ag", "4e", 0.5, 0.2451, 0.5754], ["Zn", "2a", 0, 0, 0.4973], ["Zn", "2b", 0.5, 0, 0.8229]], "relaxed_in": "r²SCAN", "starting_structure": "a calculated one from the Open Quantum Materials Database"}, "values": {"unscreened_plasma_energy_of_free_electrons_eV": 4.05, "polarisation_of_plasmon_and_onset": "none, as they are those of the mean ε", "lowest_plasmon_eV": 9.2, "interband_onset_eV": null, "reflectance_percent": {"450 nm": 57, "550 nm": 60, "633 nm": 62, "650 nm": 64}, "permittivity_at_633_nm": {"ε1": -8.0, "ε2": 14}, "dip_in_reflectance": {"wavelength_nm": 480, "reflectance_percent": 56}, "interband_ε2": {"0.5 eV": 125, "0.75 eV": 56, "1 eV": 42, "1.25 eV": 34, "1.5 eV": 22, "2 eV": 14, "3 eV": 12, "5 eV": 4.6}, "plasmonic_quality_−ε1/ε2_at_633_nm": 0.58, "colour_CIELAB": {"L*": 81, "a*": 1, "b*": 2, "C*": 2}, "sunlight_absorbed_by_an_opaque_piece_percent": 32, "daylight_through_a_10_nm_film_percent": 29, "width_of_hyperbolic_range_eV": 0.0, "absorption_of_a_small_sphere_in_water_um2_per_um3": {"400 to 700 nm": 18, "700 to 1350 nm": 4.3}, "mean_interband_ε2_from_800_to_2500_nm": 48}, "ground_state": {"method": "r²SCAN", "program": "dft", "energy_above_hull_meV_per_atom": 119, "magnetic_order": "none"}, "notes_on_the_results": {"notes": ["The free electrons' plasma energy is 4.05 eV (4.1 along a, 4.0 along b and 4.0 along c). With the transitions between bands, the lowest plasmon lies at 9.20 eV, where the mean ε₁ rises through zero and ε₂, with the free electrons' part, is 1.5.", "The mean ε₂ of the transitions between bands is already over 1 at 0.3 eV, the lowest energy that is looked at, so no onset is given. A clear window, in which it stays under 1 just above the plasmon, is looked for only where the plasmon lies under 5 eV.", "At 633 nm, by axis, ε is −0.48 + 15i along a, −11 + 12i along b and −12 + 14i along c. Depending on the polarisation, it reflects 49% along a, 68% along b and 69% along c, a contrast of 20 points.", "The absorption of a small sphere of it in water has no strong, clear peak between 0.5 and 5 eV, but rises to 99 μm² per μm³ by 5 eV. The sphere's plasmon needs ε₁ near −3.5 and a small ε₂.", "From 1.99 eV to 2.66 eV, ε₁ is negative for one polarisation and positive for another. But to count as hyperbolic it has to be larger in size than ε₂ in both, and no such range is 0.05 eV wide. Within that stretch it comes nearest at 2.52 eV, where ε is 4.5 + 19i along a, −5.4 + 11i along b and −7.7 + 9.0i along c."]}, "run_times": {"this_property": ["r²SCAN single point with independent-particle optics (8 atoms, 504 k-points, 252-point k-mesh for the optics, 113 bands, k·p interpolation between the k-points): 2.0 min on 4 vCPUs (Intel Xeon)."]}}